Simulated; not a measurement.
{"series": "Light atoms in amorphous W₆₄B₂₀N₁₆", "what_changes": "the guest", "about": "These values are gathered from the members' own records, and the series may have further members that aren't given here. A pair of members is compared in the methods that have both. The methods disagree on it if two put it in opposite orders, each by more than any stated margin, and it's otherwise too close to tell if one is within that margin. Signs are counted likewise. A percentage is null where the mean size is within the margin. Agreement between methods doesn't show that they're right.", "quantities": [{"quantity": "the solution energy at a cell's lowest site, from the element's gas (or diamond, or α-boron), in eV"}, {"quantity": "the activation energy of permeation: the highest saddle on the lowest endless chain, from the element's gas (or diamond, or α-boron), in eV", "methods_and_checks": ["Plane-wave PAW DFT in VASP 6.6.1, as means over periodic cells of 100 to 120 atoms that learned potentials quenched. The learned potential PET-MAD-S 1.6 mapped the guest's sites and hops. r²SCAN chose among them, and relaxed the lowest site and the highest saddle. PBEsol and RPBE are single points on those structures, scaled to their own volumes of the host, and may themselves prefer others. No value includes vibrations, and the search can miss a lower site or chain. Between the cells of one glass, the activation energy of diffusion has a standard deviation of about 15%. The solution energy's is 0.06 eV for H in alloys and 0.2 eV in nitrides and carbides (of a typical 0.4 eV), 0.2 to 0.3 eV for N, O and F (about 10%), 0.3 to 0.4 eV for B, C and Cl (35 to 50%), and 0.2, 0.45 and 0.7 eV for He, S and Ar (about 20%). Br's is 0.7 eV, as large as its typical value. A smaller difference between two hosts may be chance. This sort of case hasn't been checked against measurements. For H in metallic glasses, the same calculation mostly gave barriers that were too high, by 30 to 80%, and too low a D."]}, {"quantity": "the activation energy of diffusion: the highest saddle on the lowest endless chain, over the lowest site, in eV", "methods_and_checks": ["Plane-wave PAW DFT in VASP 6.6.1, as means over periodic cells of 100 to 120 atoms that learned potentials quenched. The learned potential PET-MAD-S 1.6 mapped the guest's sites and hops. r²SCAN chose among them, and relaxed the lowest site and the highest saddle. PBEsol and RPBE are single points on those structures, scaled to their own volumes of the host, and may themselves prefer others. No value includes vibrations, and the search can miss a lower site or chain. Between the cells of one glass, the activation energy of diffusion has a standard deviation of about 15%. The solution energy's is 0.06 eV for H in alloys and 0.2 eV in nitrides and carbides (of a typical 0.4 eV), 0.2 to 0.3 eV for N, O and F (about 10%), 0.3 to 0.4 eV for B, C and Cl (35 to 50%), and 0.2, 0.45 and 0.7 eV for He, S and Ar (about 20%). Br's is 0.7 eV, as large as its typical value. A smaller difference between two hosts may be chance. This sort of case hasn't been checked against measurements. For H in metallic glasses, the same calculation mostly gave barriers that were too high, by 30 to 80%, and too low a D."], "agreement": {"margin": 0.05, "all methods": {"on_each_pair's_order": {"agree": 15, "disagree": 0}}}}]}